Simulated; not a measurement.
{"material": "amorphous HfO₂ on Si", "family": "amorphous insulators on silicon, germanium and other cubic channels", "design": {"channel": "Si", "host": "Hf", "guest": null, "share": 0.5, "nitrogen": 0}, "what": "one periodic stack of partly crystallised HfO₂ and Si(001), with two interfaces", "formula": "Hf37O90Si88", "method": "A stack is periodic, with two abrupt interfaces on Si(001), and has no native oxide, interlayer, hydrogen or fixed charge. The insulator has just enough extra anions to take the electrons of the faces' cut bonds. The insulator was melted and quenched between the faces by the learned potential PET-MAD, with every mass set to 25 u, under restraints that keep the channel whole, its back bonds free of anions, the anions apart and the film unpolarised. Then r²SCAN relaxed it for up to about eight steps at one k-point, with the channel's inner planes held, and lined up the two sides by the potentials at their atoms. The insulator's edges are medians over 6 cells of the glass alone, which PET-MAD quenched and r²SCAN relaxed. They are from PBE0 with 1/ε∞ of exact exchange, in one snapshot of PET-MAD's zero-point and 300 K vibrations. The channel's edges are HSE06's at r²SCAN's lattice, with the valence edge raised as spin–orbit coupling raises r²SCAN's. The code is our DFT code, but for the channel's lattice and spin–orbit shift and the glass's ε∞, which are VASP's.", "check_against_measurements": {"summary": "This method failed its check, against internal photoemission from one group on 12 channels and photoemission from seven groups on silicon. Between channels, a change in the insulator's conduction edge over the channel's valence edge was 0.68 eV off (root mean square), where 0.5 was allowed and predicting no change gives 0.70. A change of insulator was 0.69 eV off for electrons, against 0.64, and 0.87 for holes, against 0.92. Without silica, both were about twice as far off as predicting no change. Against internal photoemission, the conduction edges of insulators other than silica lay 0.5 eV too low on silicon, on average, and 0.5 eV too high on germanium. Barriers for holes were 0.7 eV too high on average, and Al₂O₃'s and HfO₂'s on silicon 0.9 to 2.3 eV too high. Nine of the alloy channels weren't compared, SiGe among them. The channel's gap, which the barrier for electrons subtracts, is unchecked, as are the density, the permittivity and the bonds.", "properties": {}}, "caveats": ["The potential feels no long-range field, and it sets where the ions near the interface end up, and so the interface's dipole. Melting eight pairs again in r²SCAN moved their mean barriers by up to 0.7 eV, and the standard errors leave that out.", "A stack has a gap if r²SCAN gives it over 0.3 eV at its one k-point. The others are averaged in, and the mean is unsound if they are the majority.", "By our own rule, a cell is partly crystallised if its cations' strongest Bragg peak is over half a perfect crystal's. Glassy ones have 0.15 to 0.4 of it, and some lie between.", "The hybrid's gaps of these glasses can miss those of real films by about 2 eV either way. Silica's is 9.9 eV against a measured 8.9 (Afanas'ev and Stesmans, 2000)."], "against_photoemission": "In this design's mean, the insulator's conduction edge over the channel's valence edge is 0.30 eV below the median of 3 series of measurements (whose values span 0.1 eV), and the barrier for holes is 0.92 eV above the median of 6 series of measurements (whose values span 0.6 eV).", "this_stack": {"electron_barrier_ev": 1.412, "hole_barrier_ev": 3.703, "r2scan_gap_at_one_k_point_ev": 1.241}, "mean_of_all_stacks": {"electron_barrier_ev": 1.608, "hole_barrier_ev": 3.508, "percent_with_a_gap": 100.0}, "partly_crystallised": true, "strongest_bragg_peak_of_the_cations": 0.516, "mean_atom_of_the_channel_faces": {"bonds_to_insulator_anions": 2.0, "bonds_to_insulator_cations": 0.0, "bonds_along_the_face": 0.0, "share_with_under_four_bonds": 0.0}, "largest_force_left_ev_angstrom": 0.039, "quench_ps": 13.8, "structure_from_learned_potential": {"lattice_angstrom": [[10.88, 0.0, 0.0], [0.0, 10.88, 0.0], [0.0, 0.0, 29.584]], "sites_fractional": [["Si", 0.034, 0.0568, 0.4675], ["Si", 0.2465, 0.2518, 0.453], ["Si", 0.0304, 0.5126, 0.4583], ["Si", 0.23, 0.7269, 0.4576], ["Si", 0.5228, 0.0014, 0.4598], ["Si", 0.7242, 0.2205, 0.4629], ["Si", 0.4414, 0.4677, 0.467], ["Si", 0.746, 0.7568, 0.4572], ["Si", 0.1248, 0.3761, 0.4079], ["Si", 0.3767, 0.1157, 0.4154], ["Si", 0.1213, 0.8863, 0.4208], ["Si", 0.3703, 0.6177, 0.4131], ["Si", 0.6135, 0.3756, 0.4227], ["Si", 0.8787, 0.1314, 0.4163], ["Si", 0.6266, 0.8738, 0.4089], ["Si", 0.8774, 0.624, 0.4169], ["Si", 0.9962, 0.25, 0.3665], ["Si", 0.2481, 0.9968, 0.3694], ["Si", 0.9997, 0.7546, 0.3709], ["Si", 0.2507, 0.5003, 0.3648], ["Si", 0.4997, 0.2497, 0.3704], ["Si", 0.7557, 0.0032, 0.3677], ["Si", 0.4975, 0.7458, 0.3676], ["Si", 0.7459, 0.4976, 0.3723], ["Si", 0.125, 0.125, 0.3218], ["Si", 0.375, 0.375, 0.3218], ["Si", 0.125, 0.625, 0.3218], ["Si", 0.375, 0.875, 0.3218], ["Si", 0.625, 0.125, 0.3218], ["Si", 0.875, 0.375, 0.3218], ["Si", 0.625, 0.625, 0.3218], ["Si", 0.875, 0.875, 0.3218], ["Si", 0.0, 0.0, 0.2758], ["Si", 0.25, 0.25, 0.2758], ["Si", 0.0, 0.5, 0.2758], ["Si", 0.25, 0.75, 0.2758], ["Si", 0.5, 0.0, 0.2758], ["Si", 0.75, 0.25, 0.2758], ["Si", 0.5, 0.5, 0.2758], ["Si", 0.75, 0.75, 0.2758], ["Si", 0.125, 0.375, 0.2298], ["Si", 0.375, 0.125, 0.2298], ["Si", 0.125, 0.875, 0.2298], ["Si", 0.375, 0.625, 0.2298], ["Si", 0.625, 0.375, 0.2298], ["Si", 0.875, 0.125, 0.2298], ["Si", 0.625, 0.875, 0.2298], ["Si", 0.875, 0.625, 0.2298], ["Si", 0.0, 0.25, 0.1839], ["Si", 0.25, 0.0, 0.1839], ["Si", 0.0, 0.75, 0.1839], ["Si", 0.25, 0.5, 0.1839], ["Si", 0.5, 0.25, 0.1839], ["Si", 0.75, 0.0, 0.1839], ["Si", 0.5, 0.75, 0.1839], ["Si", 0.75, 0.5, 0.1839], ["Si", 0.125, 0.125, 0.1379], ["Si", 0.375, 0.375, 0.1379], ["Si", 0.125, 0.625, 0.1379], ["Si", 0.375, 0.875, 0.1379], ["Si", 0.625, 0.125, 0.1379], ["Si", 0.875, 0.375, 0.1379], ["Si", 0.625, 0.625, 0.1379], ["Si", 0.875, 0.875, 0.1379], ["Si", 0.0028, 0.9985, 0.0906], ["Si", 0.2553, 0.2425, 0.0919], ["Si", 0.9983, 0.4994, 0.0907], ["Si", 0.2472, 0.7528, 0.0905], ["Si", 0.4999, 0.9989, 0.0904], ["Si", 0.7528, 0.2479, 0.0912], ["Si", 0.4991, 0.501, 0.0937], ["Si", 0.7518, 0.746, 0.0911], ["Si", 0.125, 0.3665, 0.0492], ["Si", 0.3756, 0.1166, 0.0412], ["Si", 0.1257, 0.8748, 0.0409], ["Si", 0.375, 0.6252, 0.0478], ["Si", 0.6238, 0.3758, 0.0486], ["Si", 0.8775, 0.1231, 0.0443], ["Si", 0.6238, 0.8707, 0.046], ["Si", 0.872, 0.6189, 0.042], ["Si", 0.024, 0.2303, 0.9996], ["Si", 0.2286, 0.0185, 0.991], ["Si", 0.9746, 0.768, 0.9979], ["Si", 0.2698, 0.4737, 0.0076], ["Si", 0.4868, 0.2696, 0.0017], ["Si", 0.7686, 0.9753, 0.0016], ["Si", 0.5122, 0.7309, 0.0001], ["Si", 0.7144, 0.5175, 0.9985], ["Hf", 0.762, 0.7376, 0.6344], ["Hf", 0.9305, 0.5018, 0.7202], ["O", 0.612, 0.6028, 0.6144], ["O", 0.4075, 0.7568, 0.5871], ["O", 0.1272, 0.8967, 0.7594], ["O", 0.6241, 0.4422, 0.8421], ["O", 0.7921, 0.1405, 0.7715], ["O", 0.5437, 0.2906, 0.7459], ["O", 0.273, 0.9831, 0.9391], ["O", 0.2678, 0.6397, 0.671], ["Hf", 0.9312, 0.7939, 0.8932], ["Hf", 0.6368, 0.1019, 0.9025], ["O", 0.4958, 0.9344, 0.5076], ["Hf", 0.1606, 0.3116, 0.804], ["O", 0.8296, 0.8649, 0.6806], ["O", 0.3636, 0.8626, 0.7588], ["Hf", 0.2692, 0.453, 0.9035], ["O", 0.4818, 0.5399, 0.7803], ["O", 0.0059, 0.4385, 0.5047], ["O", 0.4835, 0.0016, 0.8977], ["O", 0.6269, 0.3826, 0.5677], ["Hf", 0.7778, 0.5436, 0.8223], ["O", 0.7477, 0.4441, 0.7581], ["O", 0.4819, 0.7763, 0.8444], ["O", 0.6696, 0.2835, 0.649], ["O", 0.8041, 0.5468, 0.5392], ["O", 0.9722, 0.0424, 0.5183], ["Hf", 0.9529, 0.4822, 0.5667], ["O", 0.5139, 0.2377, 0.8654], ["O", 0.117, 0.8552, 0.6636], ["O", 0.1327, 0.6173, 0.475], ["Hf", 0.3756, 0.2486, 0.7102], ["O", 0.3033, 0.1827, 0.8221], ["O", 0.5105, 0.5084, 0.6843], ["O", 0.1409, 0.5282, 0.5841], ["O", 0.9137, 0.6211, 0.6157], ["O", 0.0435, 0.7435, 0.8472], ["Hf", 0.4533, 0.6782, 0.6508], ["O", 0.9416, 0.0577, 0.7081], ["O", 0.8771, 0.8944, 0.7904], ["O", 0.3841, 0.0734, 0.7285], ["Hf", 0.4706, 0.3646, 0.8058], ["O", 0.4551, 0.538, 0.517], ["O", 0.8668, 0.4671, 0.8719], ["O", 0.6872, 0.7849, 0.5663], ["O", 0.2069, 0.2846, 0.6853], ["Hf", 0.6366, 0.594, 0.5431], ["O", 0.1157, 0.9996, 0.5914], ["O", 0.9248, 0.5915, 0.7824], ["Hf", 0.7396, 0.2292, 0.5796], ["O", 0.0146, 0.7248, 0.9475], ["O", 0.7011, 0.9911, 0.852], ["O", 0.7746, 0.2402, 0.5138], ["Hf", 0.0463, 0.1657, 0.575], ["O", 0.8672, 0.8705, 0.9829], ["O", 0.8778, 0.3196, 0.7004], ["O", 0.1434, 0.1632, 0.4821], ["O", 0.3173, 0.3465, 0.7619], ["Hf", 0.9533, 0.3206, 0.8885], ["Hf", 0.2616, 0.013, 0.7832], ["Hf", 0.5067, 0.923, 0.71], ["O", 0.65, 0.0696, 0.7022], ["O", 0.3548, 0.8566, 0.6713], ["Hf", 0.8708, 0.0757, 0.8345], ["O", 0.7248, 0.4472, 0.9501], ["O", 0.1225, 0.1236, 0.9846], ["O", 0.9091, 0.3136, 0.5854], ["Hf", 0.0834, 0.6535, 0.6419], ["O", 0.9767, 0.2955, 0.9536], ["O", 0.2809, 0.9609, 0.8492], ["Hf", 0.3535, 0.642, 0.8165], ["O", 0.9418, 0.9687, 0.8818], ["O", 0.3773, 0.5153, 0.6056], ["O", 0.2071, 0.5205, 0.961], ["O", 0.4032, 0.3019, 0.6448], ["O", 0.1127, 0.3997, 0.8649], ["O", 0.6671, 0.0453, 0.5671], ["Hf", 0.6505, 0.8245, 0.8252], ["Hf", 0.3654, 0.839, 0.8989], ["O", 0.18, 0.2856, 0.5819], ["O", 0.5523, 0.2391, 0.9513], ["Hf", 0.2554, 0.897, 0.6121], ["Hf", 0.8209, 0.9397, 0.5489], ["Hf", 0.544, 0.4109, 0.627], ["O", 0.0082, 0.2048, 0.8362], ["O", 0.4508, 0.4838, 0.914], ["Hf", 0.5321, 0.9155, 0.5734], ["O", 0.5239, 0.7292, 0.7127], ["O", 0.7766, 0.7199, 0.8638], ["Hf", 0.2282, 0.3964, 0.6295], ["O", 0.6844, 0.6773, 0.7864], ["O", 0.378, 0.3725, 0.9946], ["O", 0.7751, 0.6098, 0.6911], ["O", 0.2979, 0.7538, 0.505], ["O", 0.0385, 0.6761, 0.7125], ["O", 0.3922, 0.0079, 0.5967], ["O", 0.065, 0.4726, 0.6639], ["Hf", 0.3456, 0.1264, 0.8844], ["O", 0.8954, 0.8498, 0.6], ["O", 0.7094, 0.0296, 0.9557], ["O", 0.6192, 0.6309, 0.9873], ["Hf", 0.7907, 0.9724, 0.735], ["Hf", 0.5943, 0.391, 0.9073], ["O", 0.3228, 0.4579, 0.8346], ["Hf", 0.9729, 0.9763, 0.6462], ["Hf", 0.2307, 0.777, 0.7187], ["O", 0.2097, 0.6715, 0.7772], ["Hf", 0.6228, 0.5786, 0.7323], ["O", 0.1725, 0.7454, 0.5876], ["O", 0.0493, 0.3797, 0.7559], ["O", 0.7917, 0.2038, 0.8795], ["Hf", 0.2925, 0.6304, 0.5551], ["O", 0.0449, 0.1562, 0.6443], ["O", 0.6257, 0.9067, 0.7639], ["Hf", 0.7123, 0.2464, 0.7195], ["O", 0.6444, 0.6724, 0.483], ["O", 0.2899, 0.6761, 0.8792], ["O", 0.281, 0.2726, 0.9138], ["O", 0.6226, 0.1112, 0.4691], ["Hf", 0.0156, 0.7553, 0.7831], ["O", 0.5853, 0.8456, 0.6442], ["O", 0.3375, 0.3567, 0.4781], ["O", 0.8208, 0.8533, 0.4894], ["Hf", 0.0398, 0.2239, 0.7083], ["O", 0.1417, 0.1511, 0.761], ["O", 0.4491, 0.7829, 0.9544], ["O", 0.8737, 0.0846, 0.596]]}, "structure_after_r2scan": {"lattice_angstrom": [[10.88, 0.0, 0.0], [0.0, 10.88, 0.0], [0.0, 0.0, 29.584]], "sites_fractional": [["Si", 0.0347, 0.0607, 0.4666], ["Si", 0.2479, 0.2547, 0.4525], ["Si", 0.0327, 0.516, 0.458], ["Si", 0.2306, 0.7305, 0.4568], ["Si", 0.5242, 0.0053, 0.459], ["Si", 0.7246, 0.2238, 0.4621], ["Si", 0.4402, 0.4707, 0.4666], ["Si", 0.7492, 0.7601, 0.4565], ["Si", 0.1251, 0.3782, 0.4081], ["Si", 0.3775, 0.1178, 0.4154], ["Si", 0.1218, 0.8895, 0.4209], ["Si", 0.3699, 0.6204, 0.4129], ["Si", 0.6131, 0.3788, 0.4231], ["Si", 0.8791, 0.1344, 0.4161], ["Si", 0.627, 0.8754, 0.409], ["Si", 0.8793, 0.6256, 0.4171], ["Si", 0.9975, 0.2515, 0.3662], ["Si", 0.2493, 0.9984, 0.3691], ["Si", 0.001, 0.7555, 0.3706], ["Si", 0.2513, 0.5014, 0.3646], ["Si", 0.5007, 0.2511, 0.3703], ["Si", 0.7563, 0.0041, 0.3675], ["Si", 0.4986, 0.7467, 0.3674], ["Si", 0.7468, 0.499, 0.3721], ["Si", 0.125, 0.125, 0.3218], ["Si", 0.375, 0.375, 0.3218], ["Si", 0.125, 0.625, 0.3218], ["Si", 0.375, 0.875, 0.3218], ["Si", 0.625, 0.125, 0.3218], ["Si", 0.875, 0.375, 0.3218], ["Si", 0.625, 0.625, 0.3218], ["Si", 0.875, 0.875, 0.3218], ["Si", 0.0, 0.0, 0.2758], ["Si", 0.25, 0.25, 0.2758], ["Si", 0.0, 0.5, 0.2758], ["Si", 0.25, 0.75, 0.2758], ["Si", 0.5, 0.0, 0.2758], ["Si", 0.75, 0.25, 0.2758], ["Si", 0.5, 0.5, 0.2758], ["Si", 0.75, 0.75, 0.2758], ["Si", 0.125, 0.375, 0.2298], ["Si", 0.375, 0.125, 0.2298], ["Si", 0.125, 0.875, 0.2298], ["Si", 0.375, 0.625, 0.2298], ["Si", 0.625, 0.375, 0.2298], ["Si", 0.875, 0.125, 0.2298], ["Si", 0.625, 0.875, 0.2298], ["Si", 0.875, 0.625, 0.2298], ["Si", 0.0, 0.25, 0.1839], ["Si", 0.25, 0.0, 0.1839], ["Si", 0.0, 0.75, 0.1839], ["Si", 0.25, 0.5, 0.1839], ["Si", 0.5, 0.25, 0.1839], ["Si", 0.75, 0.0, 0.1839], ["Si", 0.5, 0.75, 0.1839], ["Si", 0.75, 0.5, 0.1839], ["Si", 0.125, 0.125, 0.1379], ["Si", 0.375, 0.375, 0.1379], ["Si", 0.125, 0.625, 0.1379], ["Si", 0.375, 0.875, 0.1379], ["Si", 0.625, 0.125, 0.1379], ["Si", 0.875, 0.375, 0.1379], ["Si", 0.625, 0.625, 0.1379], ["Si", 0.875, 0.875, 0.1379], ["Si", 0.0028, 0.9991, 0.0905], ["Si", 0.2551, 0.2431, 0.0917], ["Si", 0.9987, 0.4991, 0.0908], ["Si", 0.2478, 0.7527, 0.0906], ["Si", 0.5, 0.9993, 0.0905], ["Si", 0.7529, 0.2483, 0.0912], ["Si", 0.4993, 0.5012, 0.0936], ["Si", 0.7517, 0.746, 0.0911], ["Si", 0.1254, 0.3676, 0.0487], ["Si", 0.3765, 0.1181, 0.0408], ["Si", 0.1262, 0.8751, 0.0407], ["Si", 0.3758, 0.6266, 0.0475], ["Si", 0.6247, 0.3765, 0.0483], ["Si", 0.878, 0.1247, 0.0439], ["Si", 0.6242, 0.8718, 0.046], ["Si", 0.873, 0.6192, 0.0417], ["Si", 0.0257, 0.2305, 0.9995], ["Si", 0.2288, 0.0199, 0.9918], ["Si", 0.9751, 0.769, 0.998], ["Si", 0.2709, 0.4751, 0.0078], ["Si", 0.4865, 0.2726, 0.0017], ["Si", 0.7699, 0.9757, 0.0021], ["Si", 0.5144, 0.7318, 0.0004], ["Si", 0.7147, 0.5192, 0.9988], ["Hf", 0.7643, 0.7462, 0.6341], ["Hf", 0.9305, 0.5123, 0.7201], ["O", 0.6126, 0.6113, 0.6142], ["O", 0.4087, 0.766, 0.5865], ["O", 0.1306, 0.9068, 0.7597], ["O", 0.626, 0.4445, 0.8413], ["O", 0.7954, 0.1486, 0.7713], ["O", 0.5451, 0.2983, 0.7465], ["O", 0.2742, 0.9822, 0.9399], ["O", 0.2693, 0.6502, 0.671], ["Hf", 0.9309, 0.7986, 0.8937], ["Hf", 0.64, 0.1052, 0.9032], ["O", 0.4952, 0.9402, 0.5072], ["Hf", 0.1629, 0.3229, 0.8034], ["O", 0.831, 0.8747, 0.6799], ["O", 0.3668, 0.8755, 0.758], ["Hf", 0.2698, 0.458, 0.9037], ["O", 0.483, 0.5445, 0.781], ["O", 0.0053, 0.445, 0.5052], ["O", 0.4862, 0.0057, 0.898], ["O", 0.6281, 0.3912, 0.5671], ["Hf", 0.7775, 0.5504, 0.8222], ["O", 0.7491, 0.4525, 0.7574], ["O", 0.4833, 0.7836, 0.8439], ["O", 0.6693, 0.2934, 0.6495], ["O", 0.8064, 0.5583, 0.5408], ["O", 0.9732, 0.0471, 0.5179], ["Hf", 0.9545, 0.4902, 0.5669], ["O", 0.5189, 0.2404, 0.8654], ["O", 0.1188, 0.8655, 0.6634], ["O", 0.135, 0.6203, 0.4754], ["Hf", 0.3768, 0.2603, 0.7093], ["O", 0.3162, 0.198, 0.8202], ["O", 0.5112, 0.5162, 0.6839], ["O", 0.1415, 0.5383, 0.5844], ["O", 0.9158, 0.6299, 0.617], ["O", 0.0435, 0.7495, 0.8475], ["Hf", 0.454, 0.687, 0.6504], ["O", 0.9453, 0.0661, 0.708], ["O", 0.8792, 0.9, 0.7894], ["O", 0.3867, 0.085, 0.7268], ["Hf", 0.4687, 0.3669, 0.8063], ["O", 0.4542, 0.5424, 0.5166], ["O", 0.8675, 0.4719, 0.8709], ["O", 0.6869, 0.7939, 0.5665], ["O", 0.2076, 0.2914, 0.6843], ["Hf", 0.637, 0.6002, 0.5425], ["O", 0.1172, 0.0099, 0.5916], ["O", 0.9243, 0.6016, 0.782], ["Hf", 0.7402, 0.236, 0.5788], ["O", 0.0151, 0.7269, 0.9471], ["O", 0.7033, 0.9971, 0.8517], ["O", 0.7753, 0.245, 0.5135], ["Hf", 0.0459, 0.1741, 0.5736], ["O", 0.8677, 0.8716, 0.9821], ["O", 0.8791, 0.329, 0.7002], ["O", 0.1439, 0.1672, 0.482], ["O", 0.3173, 0.3594, 0.7602], ["Hf", 0.9554, 0.3267, 0.8888], ["Hf", 0.2655, 0.0246, 0.7823], ["Hf", 0.5096, 0.9324, 0.7094], ["O", 0.6532, 0.0786, 0.7018], ["O", 0.3563, 0.8667, 0.6709], ["Hf", 0.8729, 0.0837, 0.8348], ["O", 0.727, 0.4504, 0.9498], ["O", 0.123, 0.1242, 0.9832], ["O", 0.9089, 0.3215, 0.5848], ["Hf", 0.0858, 0.6635, 0.6419], ["O", 0.9785, 0.2973, 0.9535], ["O", 0.285, 0.9749, 0.8481], ["Hf", 0.3561, 0.6476, 0.8172], ["O", 0.9438, 0.973, 0.8807], ["O", 0.3779, 0.5248, 0.6053], ["O", 0.2082, 0.5235, 0.9612], ["O", 0.4038, 0.3123, 0.6441], ["O", 0.1132, 0.4085, 0.8649], ["O", 0.6675, 0.0534, 0.5673], ["Hf", 0.6517, 0.8316, 0.8246], ["Hf", 0.3678, 0.8455, 0.9001], ["O", 0.178, 0.2955, 0.5814], ["O", 0.552, 0.2422, 0.951], ["Hf", 0.2569, 0.907, 0.6118], ["Hf", 0.8215, 0.9463, 0.5479], ["Hf", 0.5451, 0.4201, 0.6263], ["O", 0.0114, 0.2116, 0.8366], ["O", 0.4531, 0.4864, 0.9121], ["Hf", 0.5331, 0.9238, 0.5726], ["O", 0.5215, 0.7362, 0.7129], ["O", 0.7766, 0.7257, 0.8635], ["Hf", 0.2289, 0.4047, 0.629], ["O", 0.6832, 0.6842, 0.7863], ["O", 0.3789, 0.3756, 0.9926], ["O", 0.7742, 0.6194, 0.6913], ["O", 0.2981, 0.7605, 0.5044], ["O", 0.0408, 0.6852, 0.7125], ["O", 0.3943, 0.0167, 0.5963], ["O", 0.0671, 0.4812, 0.6638], ["Hf", 0.3513, 0.1338, 0.8831], ["O", 0.8971, 0.8585, 0.5995], ["O", 0.7107, 0.0306, 0.9559], ["O", 0.621, 0.6327, 0.9864], ["Hf", 0.794, 0.981, 0.7347], ["Hf", 0.5973, 0.394, 0.9069], ["O", 0.3217, 0.4636, 0.8343], ["Hf", 0.9744, 0.986, 0.6454], ["Hf", 0.2337, 0.7879, 0.7188], ["O", 0.2143, 0.6824, 0.7774], ["Hf", 0.6208, 0.586, 0.7325], ["O", 0.1746, 0.755, 0.5877], ["O", 0.0505, 0.3897, 0.7558], ["O", 0.7945, 0.2089, 0.8799], ["Hf", 0.2933, 0.6392, 0.5544], ["O", 0.0441, 0.1664, 0.6437], ["O", 0.6288, 0.9139, 0.7632], ["Hf", 0.7138, 0.2559, 0.7197], ["O", 0.6471, 0.6767, 0.4828], ["O", 0.292, 0.6824, 0.8793], ["O", 0.2806, 0.2765, 0.9123], ["O", 0.6257, 0.1125, 0.4696], ["Hf", 0.019, 0.7631, 0.7834], ["O", 0.586, 0.8536, 0.6449], ["O", 0.3379, 0.3588, 0.4783], ["O", 0.8225, 0.8569, 0.4894], ["Hf", 0.0406, 0.2333, 0.7078], ["O", 0.1446, 0.1623, 0.761], ["O", 0.4523, 0.7842, 0.954], ["O", 0.8751, 0.0922, 0.595]]}, "definitions": "The barrier for holes is the channel's valence edge less the insulator's, and that for electrons is the insulator's conduction edge less the channel's. By our own rule, the glass's valence edge passes over one filled level for every 20 anions, which in oxides usually puts it 0.2 to 0.7 eV under the highest, and with nitrogen can put it further. Its conduction edge passes over up to as many empty levels that are spread over fewer than ten atoms.", "run_times": ["r²SCAN and HSE06 on the channel's crystal in our DFT code (8 atoms): 26 s on 16 vCPUs (Intel Xeon).", "melt, quench and vibrations of the glass with PET-MAD, 6 runs (99 atoms): 858 to 1,550 s each on 4 vCPUs (AMD EPYC, Intel Xeon).", "r²SCAN relaxation of the glass in our DFT code, 6 runs (99 atoms): 121 to 575 s each on 16 vCPUs (AMD EPYC, Intel Xeon).", "levels of the glass in our DFT code, once with HSE06 and twice with dielectric-dependent PBE0, 6 runs (99 atoms): 457 to 883 s each on 16 vCPUs (AMD EPYC, Intel Xeon).", "melt and quench of the insulator on the channel with PET-MAD, 10 runs (215 atoms): 598 to 1,640 s each on 16 vCPUs (AMD EPYC, Intel Xeon).", "r²SCAN relaxation of the stack in our DFT code, 10 runs (215 atoms): 132 to 196 s each on 16 vCPUs (AMD EPYC, Intel Xeon)."]}